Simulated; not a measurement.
{"formula": "Na2CeSbTe4", "space_group": "P2/m", "property": "Mössbauer parameters", "of": {"nucleus": "121Sb"}, "method": {"name": "r²SCAN+rVV10", "program": "dft", "known_error": "In our tests its isomer shifts missed 16 measured ones by 0.5 mm/s on average, and its quadrupole couplings missed 83 measured ones of various elements, three of them Sb's, by 10% in the median."}, "notes": ["The parameters are for atoms at rest. Velocities are for the γ ray of 37.13 keV. The coupling is eQVzz, for the ground level's tabulated quadrupole moment Q of −543 mb (Stone, IAEA, INDC(NDS)-0833, 2021).", "The hyperfine field rests on the calculated magnetic order, leaves out its orbital and dipolar parts, and isn't given as a value. At Sb in Pd₂MnSb it was 15% too large (Phys. Rev. C 13, OSTI 7362589).", "The isomer shift is against InSb, from the density at the nucleus by a straight line that is fitted to the measured shifts of 16 sites. In our tests that line put InSb itself at +0.47 mm/s, and not at zero. How well it ranks similar crystals hasn't been tested.", "Spin–orbit coupling is left out, which can move the gradients at and beside Ce, Sb and Te. In our tests it moved some heavy elements' by next to nothing, and Bi's in Bi₂Se₃ by over half.", "The gradients are those of the magnetic state, whose order, uneven filling of the orbitals or slight distortion can give a site a gradient or an asymmetry that the structure's symmetry forbids.", "The remaining notes are on the crystal's structure and ground state.", "r²SCAN leaves the 4f electron of trivalent Ce at the Fermi level, which can make an insulator a metal. A partly filled 4f shell has several states in r²SCAN, and a calculation can end in one that is up to 0.1 eV per atom above the lowest.", "The ground state leaves out spin–orbit coupling, which may narrow or close its gap.", "Beside the open 4f shell of trivalent Ce, Eu or Yb, the gap in r²SCAN+rVV10 usually opens at the 4f levels, and was 4 to 8 times too narrow in our tests on five oxides.", "r²SCAN+rVV10 can choose the wrong magnetic order, or give one to a crystal that really has none."], "caution": "The crystal's structure or ground state is in some doubt; see the notes after the results.", "values": {"sites": {"Sb": {"isomer_shift_mm_per_s": -7.17, "quadrupole_coupling_mm_per_s": -1.08, "Vzz_1e21_V_per_m2": 2.47, "asymmetry": 0.64, "Vzz_axis": "along a", "contact_hyperfine_field_T": null}}}, "structure": {"cell": {"a": 7.827, "b": 4.463, "c": 7.84, "beta": 109}, "sites": [["Na", "1a", 0, 0, 0], ["Na", "1e", 0.5, 0.5, 0], ["Ce", "1f", 0, 0.5, 0.5], ["Sb", "1g", 0.5, 0, 0.5], ["Te", "2m", 0.2569, 0, 0.7413], ["Te", "2n", 0.2633, 0.5, 0.264]], "relaxed_in": "r²SCAN+rVV10", "starting_structure": "a calculated one from the Alexandria database"}, "ground_state": {"method": "r²SCAN+rVV10", "program": "dft", "energy_above_hull_meV_per_atom": 14, "magnetic_order": "ferromagnetic", "kind_of_order_is_decided_in_this_method": false}, "notes_on_the_results": {"notes": ["At Sb the calculation gives a contact hyperfine field of −3.0 T, counted as positive along the crystal's net spin moment.", "By Löwdin's projections, Sb's valence shell holds 1.95 s and 2.57 p electrons, of which the p orbital along the axis of Vzz holds 0.84 electrons, and the two across it 0.87 each on average. These counts move charge from anions to cations, so they compare only between sites with like neighbours, and to about 0.03 electron. In our tests an imbalance of under 0.2 electron followed the gradient poorly. In a few test crystals an s electron was worth about −19 mm/s of shift, and a p electron +1.", "The remaining notes are on the crystal's structure and ground state.", "The magnetic order is undecided, since the states that were compared may fill their orbitals differently."]}, "run_times": {"this_property": ["r²SCAN+rVV10 single point with electric field gradients, 2 runs (8 atoms, 144 k-points, spin-polarised): 47 to 48 s each on 16 vCPUs (Intel Xeon).", "r²SCAN+rVV10 single point (8 atoms, 144 k-points, spin-polarised): 38 s on 16 vCPUs (Intel Xeon).", "Together these used 35 vCPU-minutes."]}}